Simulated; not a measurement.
{"formula": "Sr2MgIn7", "space_group": "P-4m2", "property": "electron–phonon coupling and superconductivity", "method": {"name": "An attempt at harmonic phonons and their coupling to the electrons by linear response in r²SCAN, without spin–orbit coupling, and then at the isotropic Eliashberg equations, with an assumed μ* of 0.13, the conventional value (arXiv:cond-mat/9604124), which we take at the phonons' root mean square energy", "program": "dft", "known_error": "In our tests, several metals that have been made had an imaginary phonon in PBEsol, and of the 48 that didn't, three had one in r²SCAN."}, "notes": ["The DFT code relaxed the crystal again in r²SCAN, where its volume is the same. Linear response gave its harmonic phonons and their coupling to the electrons, on a mesh that stands for a supercell 12 Å wide. The electrons' smearing of 0.4 eV, with which the phonons were calculated, can hide a weak charge-density wave. For the sums over the Fermi surface, the phonons and their coupling were interpolated onto a much denser mesh."], "caution": "Some of these results are doubtful; see the notes after them.", "values": {"electron_phonon_coupling_lambda": null, "superconducting_temperature_K": null}, "structure": {"cell": {"a": 4.797, "c": 12.38}, "sites": [["Sr", "2g", 0, 0.5, 0.2523], ["Mg", "1a", 0, 0, 0], ["In", "1b", 0.5, 0.5, 0], ["In", "1c", 0.5, 0.5, 0.5], ["In", "1d", 0, 0, 0.5], ["In", "2g", 0, 0.5, 0.6385], ["In", "2g", 0, 0.5, 0.8635]], "relaxed_in": "r²SCAN", "starting_structure": "a calculated one from the Alexandria database"}, "ground_state": {"method": "r²SCAN", "program": "dft", "energy_above_hull_meV_per_atom": 4, "magnetic_order": "none"}, "notes_on_the_results": {"notes": ["No value is given. In r²SCAN it has an imaginary harmonic phonon, of 1.6i meV at q = (0, 0, 0.5) in the reciprocal axes of the cell that is given, which is small enough to be an error of the meshes or the functional. Over the two modes of that frequency, In has 81% of the atoms' mean square displacement and Sr 17%. That displacement is 100% in the plane of a and b. Of the mean square motion between In and its nearest neighbours (In and Mg), 2% is along the bonds and the rest across them. There were 3 runs, in which the phonons' mesh, the k-points and the Fermi surface's mesh stood for supercells of the following widths. At 12, 37 and 99 Å, some phonons came out imaginary between the calculated wavevectors, and λ was 0.52. At 14, 29 and 115 Å, a calculated phonon was imaginary, at 1.9i meV. At 14, 43 and 115 Å, a calculated phonon was imaginary, at 1.6i meV. The last run that gave numbers is the one at 12, 37 and 99 Å.", "The run's numbers follow all the same. They may be far off.", "Coupling: λ = 0.52, with 0.24 states per eV per atom at r²SCAN's Fermi level. The density of states is averaged over much less than 0.1 eV, and a mean over that range differs from it. The phonons that couple have a logarithmic mean of 4.2 meV and a root mean square of 8.8 meV, so λ⟨ω²⟩ = 41 meV². That product goes inversely as the mass of the atoms that move, so it weighs light atoms most, and compares the strength of scattering only between crystals of like masses. The highest phonon is 26.4 meV.", "Phonons under 4.6 meV give half of λ. By wavevector, the 14% of the zone that couples most strongly gives half. The three lowest of the 30 branches give 44%. By the atoms that move, Sr gives 0.08, Mg gives 0.02 and In gives 0.42.", "Transition: the isotropic Eliashberg equations give 0.33 K with an assumed repulsion of μ* = 0.13 at the phonons' root mean square energy, 0.56 K with 0.10 and 0.18 K with 0.16. McMillan's formula gives 0.45 K, and Allen and Dynes's 0.46 K.", "The anisotropic equations, which let the gap vary over the Fermi surface as it can in a clean crystal, and follow the density of states away from the Fermi level, give 0.45 K. At a quarter of that temperature, the middle 90% of the states at the Fermi level have gaps of 0.031 to 0.090 meV, a spread of 103% of their mean. With a transition under 1 K, that spread is unsure, and isn't among the values.", "The coupling makes the electrons 1 + λ = 1.52 times as heavy, and with that their heat capacity over the temperature is γ = 8.59 mJ/(mol K²) per formula unit. The bands alone give a plasma energy of E = 4.1 eV and a Fermi speed of v = 0.88 × 10⁶ m/s, in the mean over directions. Without defects, the London penetration depth is then ħc√(1 + λ)/E = 59 nm. Mitrović's fit gives a superconducting gap of Δ = 0.0498 meV for the isotropic transition, and so a coherence length of ħv/(πΔ(1 + λ)) = 2430 nm.", "With an eighth of the points on the mesh for the Fermi surface, λ comes out 4% higher, and the transition within 0.1 K. The full mesh's density of states is within 3% of the converged one. These numbers are from the run at 12, 37 and 99 Å. At q = (0.5, 0, 0), q = (0.5, 0, 0.5), q = (0.5, 0.5, 0) and q = (0.5, 0.5, 0.5) in the reciprocal axes of the cell that is given, where a distortion would double the primitive cell, the phonons are merely interpolated, so an instability there could be missed. The usual correction of the interpolated phonons, from a finer mesh of k-points, couldn't be had, so they are interpolated plainly, which can put λ a fifth or more off."]}, "run_times": {"this_property": ["r²SCAN single point, 2 runs (10 atoms): 12 s (32 k-points) and 38 s (324 k-points) on 4 vCPUs (Intel Xeon).", "r²SCAN relaxation (10 atoms, 128 k-points, 2 steps): 9 s on 16 vCPUs (Intel Xeon).", "r²SCAN DFPT electron–phonon coupling with its ground state, Boltzmann resistivity and Eliashberg equations (10 atoms, 243 k-points, 9-point q-mesh, 4,608-point fine k- and q-mesh): 14 min on 60 vCPUs (Intel Xeon).", "r²SCAN DFPT electron–phonon coupling with its ground state, Boltzmann resistivity and Eliashberg equations, completed despite an imaginary phonon, 2 runs (10 atoms, 18-point q-mesh, 9,216-point fine k- and q-mesh): 14 min (144 k-points) and 21 min (486 k-points) on 60 vCPUs (Intel Xeon).", "Together these used 49 vCPU-hours."]}}